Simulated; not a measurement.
{"formula": "Ag3Sn2Si3P6", "space_group": "I-43m", "property": "point defect", "of": {"defect": "O on P's site"}, "method": {"name": "HSE06 supercell at one k-point, with the atoms held where r²SCAN left them after a search in PBEsol, and corrected for its size", "program": "VASP 6.6.1, with our DFT code for the band gap and the permittivities, our DFT code for the step to the valence-band top, and pydefect 0.10.1 for the correction", "known_error": "Twenty donors' levels were 0.13 eV from measured ones on average, but the eight deeper than 0.1 eV were 0.3 off and the worst 1.2. Any check of this hybrid's levels against measurement, here or in the notes, used r²SCAN's step from the supercell's highest filled level to the valence-band top. None was repeated with the hybrid's own step, which is used here. That step is calculated in our DFT code, and is taken to be the same in VASP."}, "notes": ["Only the nearest neighbours are listed, so longer bonds may be left out."], "caution": "Some of these results are doubtful; see the notes after them.", "structure": {"cell": {"a": 10.407}, "sites": [["Ag", "12e", 0.1966, 0, 0], ["Sn", "8c", 0.2053, 0.2053, 0.2053], ["Si", "12d", 0.25, 0.5, 0], ["P", "24g", 0.1257, 0.1257, 0.6266]], "relaxed_in": "r²SCAN", "starting_structure": "a measured one from the Crystallography Open Database"}, "values": {"host_band_gap_eV": 0.51, "stable_charges": [0, -1], "further_charges_may_be_stable": true, "transition_levels": [{"charges": "0/-1", "above_valence_band_eV": null, "below_conduction_band_eV": null}]}, "ground_state": {"method": "r²SCAN", "program": "our DFT code", "energy_above_hull_meV_per_atom": 0, "magnetic_order": "none"}, "notes_on_the_results": {"notes": ["Charges from +1 to −1 were calculated, in a supercell of 56 atoms whose images lie 10.4 Å apart. There, at one mean-value k-point, away from Γ, VASP relaxed ten defect structures with PBEsol, and then, with r²SCAN, the best at each charge that the defect held. A relaxation stops, often at its first step in the second functional, once it is predicted to gain under 4 meV more in the first or 8 meV in the second, and that gain is counted. One that runs out of steps may have up to 50 meV left. The size correction (after Kumagai and Oba) uses a static permittivity of 19.6, from our DFT code's perturbation theory with r²SCAN. That functional gives this crystal a direct gap of only 0.40 eV, so the permittivity is a rough one, from a coarse k-mesh that avoids the points of high symmetry.", "VASP then ran HSE06 on two of the defect's structures and on the perfect cell, with the atoms held. Those are the states that were stable in r²SCAN or might become so, and the hybrid hasn't tested any other charge. The valence-band top is the perfect cell's highest level, moved by HSE06's own step from its k-point to the true top, and the gap of 0.5 eV is HSE06's by our DFT code. These values leave out spin–orbit coupling, which hardly changes the ground state's gap. The step from the perfect cell's highest filled level to the valence-band top is 0.09 eV, by two HSE06 runs in our DFT code on r²SCAN's structures: the perfect supercell at its one k-point, and the crystal's own cell on a k-mesh. Having only one k-point shifts that level, usually downwards through the exact exchange, and counting the step from it cancels that error.", "A carrier that is widely spread in r²SCAN isn't shown to be localised in the hybrid. In so small a cell its exchange with itself and the size correction then make its level too deep, so that isn't settled. In our tests such acceptors came out 0.15 to 0.35 eV deeper than measured.", "As the Fermi level rises through the gap, the defect's charge goes from 0 to −1. (0/−1) isn't settled, and came out 0.23 eV above the valence-band top and 0.28 eV below the conduction-band bottom. No positive state was found to be stable in the gap.", "Counting from the valence-band top, the study from r²SCAN's energies, in the same gap, has (0/−1) shallow, about 0.024 eV from the valence-band top by a hydrogen-like model. Not all of that study's levels are settled.", "At a charge of 0, with one unpaired electron, it has 2 Si at 1.68 Å, where P had 2 Si at 2.26 Å, 1 Ag at 2.61 Å and 1 Sn at 2.62 Å (of which 1 Ag is now 3.53 Å away and 1 Sn is now 3.12 Å away), and lies 0.9 Å off the site. At a charge of −1, it has 2 Si at 1.67 Å, where P had 2 Si at 2.26 Å, 1 Ag at 2.61 Å and 1 Sn at 2.62 Å (of which 1 Ag is now 3.44 Å away and 1 Sn is now 3.14 Å away), and lies 0.9 Å off the site.", "The study in r²SCAN has this doubt. By a count of its electrons it could be a donor, but no run at a positive charge gave a state that is counted. r²SCAN's valence band lies above HSE06's, and may cover a donor level. So any level near that band may be wrong, and a positive charge may be stable.", "The remaining notes are on the crystal's structure and ground state.", "In r²SCAN, a gap as narrow as this crystal's is often half the real one, or less."]}, "run_times": {"this_property": ["Our DFT code, r²SCAN single point (28 atoms, 3×3×3 k-mesh): 10 s on 4 vCPUs (Intel Xeon 6975P-C).", "Our DFT code, HSE06 single point with band energies (28 atoms, 3×3×3 k-mesh, bands at 2 k-points): 2.4 min on 16 vCPUs (AMD EPYC).", "Our DFT code, r²SCAN single point with band energies (28 atoms, 32 k-points, bands at 4 k-points): 20 s on 4 vCPUs (AMD EPYC 9R45).", "Our DFT code, r²SCAN DFPT permittivity and Born charges with their ground state (28 atoms, 3×3×3 k-mesh): 5.4 min on 16 vCPUs (AMD EPYC).", "Our DFT code, r²SCAN DFPT Γ-point phonons with their ground state (28 atoms, 3×3×3 k-mesh): 3.0 min on one H100 GPU.", "pydefect, finite-size charge corrections, 10 runs: 3 to 4 s each on 4 vCPUs, summing to 31 s.", "Our DFT code, HSE06 single point of the perfect supercell for the step to the valence-band top (56 atoms, 1 k-point): 16 s on 16 vCPUs (Intel Xeon).", "Our DFT code, HSE06 single point with band edges for the step to the valence-band top (28 atoms, 64 k-points): 83 s on 16 vCPUs (Intel Xeon).", "Its runs, timed or not, include those on the perfect crystal, and the semilocal search for the defect's structures."]}}